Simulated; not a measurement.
{"formula": "C14H14CoO7", "space_group": "C2/c", "property": "electric field gradients and quadrupole couplings", "method": {"name": "r²SCAN+rVV10", "program": "dft", "known_error": "In our tests on 74 crystals, none a known magnet or with a U, 83 quadrupole couplings lay typically 10% from the measured ones, but small ones can be far off, and in four salts with nearly degenerate d orbitals Fe's Mössbauer splittings were mostly 1.6 to 3 times too large."}, "notes": ["The gradients are for atoms at rest. Vzz is the tensor's principal value of largest size. A coupling is the size of eQVzz/h, for the isotope's tabulated quadrupole moment Q (Stone, IAEA, INDC(NDS)-0833, 2021). A site's number counts its element's sites in the structure's order.", "Our tests had no ²H. Where water or a CH₃, NH₃ or NH₄ group turns, a measured coupling is an average, and can be far smaller.", "The remaining notes are on the crystal's structure and ground state.", "Without a U, the gap in r²SCAN+rVV10 of a compound with moments on an open d shell can be several times too narrow.", "r²SCAN+rVV10 can choose the wrong magnetic order, or give one to a crystal that really has none."], "caution": "Some of these results are doubtful; see the notes after them.", "values": {"sites": {"Co": {"Vzz_1e21_V_per_m2": 11.3, "asymmetry": 0.75, "isotope": "59Co", "quadrupole_coupling_size_MHz": 114, "highest_NQR_line_MHz": 23.0}, "H1": {"Vzz_1e21_V_per_m2": 3.09, "asymmetry": 0.12, "isotope": "2H", "quadrupole_coupling_size_MHz": 0.214, "highest_NQR_line_MHz": 0.166}, "H2": {"Vzz_1e21_V_per_m2": 2.88, "asymmetry": 0.06, "isotope": "2H", "quadrupole_coupling_size_MHz": 0.199, "highest_NQR_line_MHz": 0.152}, "H3": {"Vzz_1e21_V_per_m2": 2.85, "asymmetry": 0.03, "isotope": "2H", "quadrupole_coupling_size_MHz": 0.197, "highest_NQR_line_MHz": 0.149}, "H4": {"Vzz_1e21_V_per_m2": 2.88, "asymmetry": 0.06, "isotope": "2H", "quadrupole_coupling_size_MHz": 0.199, "highest_NQR_line_MHz": 0.152}, "H5": {"Vzz_1e21_V_per_m2": 2.86, "asymmetry": 0.04, "isotope": "2H", "quadrupole_coupling_size_MHz": 0.198, "highest_NQR_line_MHz": 0.15}, "H6": {"Vzz_1e21_V_per_m2": 2.72, "asymmetry": 0.11, "isotope": "2H", "quadrupole_coupling_size_MHz": 0.188, "highest_NQR_line_MHz": 0.146}, "H7": {"Vzz_1e21_V_per_m2": 2.52, "asymmetry": 0.1, "isotope": "2H", "quadrupole_coupling_size_MHz": 0.174, "highest_NQR_line_MHz": 0.135}, "C1": {"Vzz_1e21_V_per_m2": 4.01, "asymmetry": 0.39}, "C2": {"Vzz_1e21_V_per_m2": 2.37, "asymmetry": 0.48}, "C3": {"Vzz_1e21_V_per_m2": 2.97, "asymmetry": 0.28}, "C4": {"Vzz_1e21_V_per_m2": 2.86, "asymmetry": 0.35}, "C5": {"Vzz_1e21_V_per_m2": 2.37, "asymmetry": 0.55}, "C6": {"Vzz_1e21_V_per_m2": 3.73, "asymmetry": 0.51}, "C7": {"Vzz_1e21_V_per_m2": 3.45, "asymmetry": 0.06}, "C8": {"Vzz_1e21_V_per_m2": 2.75, "asymmetry": 0.19}, "C9": {"Vzz_1e21_V_per_m2": 2.7, "asymmetry": 0.19}, "C10": {"Vzz_1e21_V_per_m2": 3.41, "asymmetry": 0.06}, "O1": {"Vzz_1e21_V_per_m2": -11.4, "asymmetry": 0.83, "isotope": "17O", "quadrupole_coupling_size_MHz": 7.04, "highest_NQR_line_MHz": 1.92}, "O2": {"Vzz_1e21_V_per_m2": -11.8, "asymmetry": 0.77, "isotope": "17O", "quadrupole_coupling_size_MHz": 7.3, "highest_NQR_line_MHz": 2.01}, "O3": {"Vzz_1e21_V_per_m2": -13.4, "asymmetry": 0.54, "isotope": "17O", "quadrupole_coupling_size_MHz": 8.28, "highest_NQR_line_MHz": 2.37}, "O4": {"Vzz_1e21_V_per_m2": -10.2, "asymmetry": 0.75, "isotope": "17O", "quadrupole_coupling_size_MHz": 6.3, "highest_NQR_line_MHz": 1.74}}}, "structure": {"cell": {"a": 6.744, "b": 31.687, "c": 6.09, "beta": 96.06}, "sites": [["Co", "4a", 0, 0, 0], ["H", "8f", 0.0326, 0.4387, 0.3806], ["H", "8f", 0.097, 0.2091, 0.0975], ["H", "8f", 0.0881, 0.1311, 0.0974], ["H", "8f", 0.1053, 0.2673, 0.4293], ["H", "8f", 0.1146, 0.3451, 0.4356], ["H", "8f", 0.1772, 0.4911, 0.2188], ["H", "8f", 0.2201, 0.4588, 0.7001], ["C", "4e", 0, 0.6029, 0.25], ["C", "4e", 0, 0.65, 0.25], ["C", "4e", 0, 0.7386, 0.25], ["C", "4e", 0, 0.7851, 0.25], ["C", "4e", 0, 0.8736, 0.25], ["C", "4e", 0, 0.9204, 0.25], ["C", "8f", 0.0493, 0.1486, 0.9462], ["C", "8f", 0.051, 0.1923, 0.9456], ["C", "8f", 0.0579, 0.2841, 0.5698], ["C", "8f", 0.0627, 0.3278, 0.5721], ["O", "4e", 0, 0.4569, 0.25], ["O", "8f", 0.0227, 0.0612, 0.9354], ["O", "8f", 0.1052, 0.4158, 0.6198], ["O", "8f", 0.2149, 0.0126, 0.2804]], "relaxed_in": "r²SCAN+rVV10", "starting_structure": "a measured one from the Crystallography Open Database"}, "ground_state": {"method": "r²SCAN+rVV10", "program": "dft", "energy_above_hull_meV_per_atom": 128, "magnetic_order": "antiferromagnetic"}, "notes_on_the_results": {"notes": ["By Löwdin's projections, Co's d orbitals hold 7.26 electrons, and dxy + dx²−y² − (dxz + dyz)/2 − dz² is +0.39, with z along the axis of Vzz. These counts move charge from anions to cations, so they compare only between sites with like neighbours, and to about 0.03 electron. A positive imbalance makes Vzz more positive, but uneven p orbitals, which aren't counted, often outweigh it.", "The gradients are those of the magnetic state, whose order, uneven filling of the orbitals or slight distortion can give a site a gradient or an asymmetry that the structure's symmetry forbids. Where it makes a site's atoms differ, the largest is given. Vzz runs from +9.9 to +11.3 at Co. An NQR line leaves out the hyperfine field of that order, which would split it.", "Where the asymmetry is near 1, Vzz's sign and axis say little.", "The remaining notes are on the crystal's structure and ground state.", "In its magnetic order, a distortion strains the crystal by up to 0.3% and shifts atoms by up to 0.02 Å, which is averaged out in the structure that is given."]}, "run_times": {"this_property": ["r²SCAN+rVV10 single point with electric field gradients, with its SCF unconverged (144 atoms, 36 k-points, spin-polarised): 31 min on 16 vCPUs (AMD EPYC).", "r²SCAN+rVV10 single point with electric field gradients (144 atoms, 36 k-points, spin-polarised): 27 min on 16 vCPUs (AMD EPYC).", "r²SCAN+rVV10 single point, with its SCF unconverged (144 atoms, 36 k-points, spin-polarised): 36 min on 16 vCPUs (AMD EPYC).", "r²SCAN+rVV10 single point (144 atoms, 36 k-points, spin-polarised): 40 min on 32 vCPUs (Intel Xeon).", "Together these used 46 vCPU-hours."]}}